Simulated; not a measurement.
{"formula": "CsTi3Bi5", "space_group": "P6/mmm", "property": "relaxed structure and ground state", "method": {"name": "rev-vdW-DF2", "program": "VASP 6.6.1", "in_general": "The crystal is relaxed with density functional theory in VASP, a plane-wave PAW code, using rev-vdW-DF2, a nonlocal van der Waals functional, with spin. DFT starts from a learned potential's guess (PET-MAD or PET-OMat) where that lies near the starting structure, and from the starting structure too where the guess goes far. A few collinear magnetic orders are tried wherever a moment survives, and the relaxation keeps the starting symmetry unless such an order lowers it. All this is at 0 K, for perfectly ordered crystals, without zero-point energy, spin–orbit coupling or a Hubbard U. VASP gives the energies, forces and stresses, and our own optimiser moves the atoms and the cell, with the stress corrected for the finite cutoff."}, "values": {"volume_Å3_per_atom": 30.39, "density_g_per_cm3": 8.02, "formation_energy_eV_per_atom": -0.326, "band_gap_eV": 0.0, "magnetic_order": "none"}, "structure": {"cell": {"a": 5.789, "c": 9.424}, "sites": [["Cs", "1a", 0, 0, 0], ["Ti", "3g", 0.5, 0, 0.5], ["Bi", "1b", 0, 0, 0.5], ["Bi", "4h", "1/3", "2/3", 0.2408]], "relaxed_in": "rev-vdW-DF2", "starting_structure": "a calculated one from the Open Quantum Materials Database", "before_relaxation": {"space_group": "P6/mmm", "cell": {"a": 5.799, "c": 9.372}, "sites": [["Cs", "1a", 0, 0, 0], ["Ti", "3g", 0.5, 0, 0.5], ["Bi", "1b", 0, 0, 0.5], ["Bi", "4h", "1/3", "2/3", 0.2387]]}}, "notes_on_the_results": {"notes": ["Relaxed CsTi₃Bi₅: space group P6/mmm, 9 atoms in the primitive cell, 30.39 Å³ per atom, 8.02 g/cm³", "Neighbours: Cs has 14 Bi (12 at 4.04 and 2 at 4.71 Å). Ti has 4 Ti at 2.89 Å and 6 Bi (2 at 2.89 and 4 at 2.96 Å). Bi1 has 6 Ti at 2.89 Å, 12 Bi at 4.14 Å and 2 Cs at 4.71 Å. Bi2 has 3 Ti at 2.96 Å, 3 Bi at 3.34 Å and 3 Cs at 4.04 Å.", "Formation energy: −0.326 eV per atom, from bcc Cs (space group Im-3m), ω-Ti (space group P6/mmm; rev-vdW-DF2 puts this form 11 meV per atom lower than hcp Ti) and rhombohedral Bi (space group R-3m).", "Magnetism: no moments. No lower state came from starting with parallel spins.", "Band gap (rev-vdW-DF2): none, so it is a metal. The density of states at the Fermi level, averaged over about 0.1 eV, is 0.65 per eV per atom."]}, "run_times": {"this_calculation": ["The learned potential PET-MAD, first guess at the structure, which DFT may not use (9 atoms): 19 s on 4 vCPUs (AMD EPYC).", "VASP, rev-vdW-DF2 single point, 4 runs (9 atoms): from 2.0 min (144 k-points, light settings) to 3.4 min (144 k-points, spin-polarised, light settings) on 16 vCPUs (AMD EPYC), summing to 11 min.", "The learned potential PET-OMat, finite-difference Hessian to precondition DFT's relaxation, 2 runs (9 atoms): 8 to 11 s each on 4 vCPUs (Intel Xeon).", "VASP, rev-vdW-DF2 relaxation, 2 runs (9 atoms): 5.7 min (75 k-points, 4 steps) and 6.3 min (245 k-points, 3 steps) on 16 vCPUs (AMD EPYC).", "VASP, rev-vdW-DF2 single point with band energies (9 atoms, 245 k-points, bands at 60 k-points): 5.8 min on 16 vCPUs (AMD EPYC).", "Together these used 7.7 vCPU-hours."]}}